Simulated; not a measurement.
{"material": "Ni(001) on Y₂SiO₅(−111) (X2 oxyorthosilicate structure)", "family": "metal films on oxides and halides", "design": {"metal": "Ni(001)", "substrate": "Y2SiO5(-111)"}, "interface": "Ni(001) on Y₂SiO₅(−111) (X2 oxyorthosilicate structure)", "metal_structure": "fcc", "model": "A clean film on a clean face, at 0 K. It is strained to a common cell with at least six of its atoms to a layer, and never to a smaller one or a multiple of that, even where the two lattices match, so it usually meets the face at many different sites. The work of adhesion is the work to part them, or twice the metal's surface energy if that is less. The contact angle follows from it by the Young–Dupré equation.", "method": "r²SCAN+rVV10 with PAW at 450 eV, in the DFT code. The learned potential PET-MAD searched for the face's reconstruction and the film's placing, and DFT relaxed the lowest that it found, with the ceramic's lower half held and the film's outer layers rigid. There is no dipole correction. Each material's crystal and surface energy, and an insulator's band edges, were calculated once beforehand, and aren't among this design's timed runs.", "check_against_measurements": {"summary": "The work of adhesion was compared with published wetting, mostly read at second hand (Harding 1970, Ogino 1973, Li 1992, Gladkikh 2015, and others). Nearly all is of liquid drops, whose works were divided by 0.78, the median ratio of the liquids' measured tensions to the calculated surface energies. On 46 pairs, changes were 0.73 J/m² off, against 0.84 for predicting none, but changes of substrate alone were no better than predicting none, and Fe, Co and Ni on silica came out about 1 J/m² too low. So the least change is supported only for a change of metal. A single contact angle, fitted to all pairs, does better, at 0.60. Pairs that reacted in the laboratory were left out, though some are allowed here, such as Ti on MgO. The angle was not scored, and the height and the barrier are unchecked. Three pairs that were found later, on Y₂O₃ and BaTiO₃, were missed by 0.4 to 0.6 J/m², and leave those figures nearly as they are. Only 16 of the listed crystals were compared, so the rest are unchecked, as are films of Sb, Bi and compounds.", "properties": {"work of adhesion": {"bar": "missed, with an error in a change of 0.73 J/m² where at most 0.45 was allowed, and 73% of signs right where 80% were needed", "least_change_taken_as_resolved": "0.8 J/m²"}}, "failed": {"a work of adhesion's change between two substrates": "an error in a change of 0.68 J/m², against a bar of 0.45 and 0.60 for predicting no change"}}, "warnings": ["The pair was screened for reactions by a potential with no spin, which can miss this metal's."], "work_of_adhesion_J_per_m2": 1.43, "work_to_part_J_per_m2": 1.43, "work_to_part_before_sides_relax_J_per_m2": 1.99, "work_to_part_by_PET_MAD_J_per_m2": 1.07, "contact_angle_degrees": 121, "metal_surface_energy_J_per_m2": 2.91, "ceramic_surface_energy_mean_of_both_faces_J_per_m2": 1.4, "first_layer_above_highest_ceramic_atom_angstrom": 1.71, "first_layer_to_nearest_ceramic_atom": {"Ni–O": {"least_angstrom": 1.89, "mean_angstrom": 2.78}, "Ni–Y": {"least_angstrom": 2.57, "mean_angstrom": 3.37}, "Ni–Si": {"least_angstrom": 3.02, "mean_angstrom": 4.16}}, "in_the_top_angstrom_of_a_cell_of_the_bare_face": "4 O and 2 Y", "area_angstrom2": 75.7, "film_principal_strains": [0.038, -0.0659], "angle_as_laid_between_film_shortest_in_plane_bond_and_face_shortest_repeat_degrees": 16.8, "k_mesh": [3, 3, 1], "electron_barrier_with_HSE06_edges_eV": 2.79, "ceramic_HSE06_gap_on_its_mesh_eV": 6.59, "barrier_range_over_the_middle_atoms_eV": 0.66, "barrier_definition": "The bulk's HSE06 conduction edge, lined up on the electrostatic potential at the slab's middle atoms, less the slab's r²SCAN+rVV10 Fermi level. The range is the span of those atoms' line-ups. That span is between single sites of a thin, relaxed slab, and isn't the mean's error. In 173 test designs the innermost atoms alone moved the mean by at most about 0.25 eV.", "bulk_HSE06_and_r2SCAN_edges_seconds_on_16_CPUs": 223, "crystals": ["Y₂SiO₅ is indexed in C2/c, with a = 14.403 Å, b = 6.693 Å, c = 10.373 Å, β = 122.2°, as DFT relaxed it. It started from the Crystallography Open Database's entry 1542007, which PET-MAD relaxed first."], "structure_relaxed_by_PET_MAD": {"cell_angstrom": [[0.085, 7.94, 0.0], [-9.538, 0.0, 0.0], [0.0, 0.0, 28.709]], "elements": ["O", "O", "Y", "O", "O", "Y", "O", "Si", "O", "Y", "Y", "O", "O", "O", "Si", "O", "O", "Si", "O", "O", "O", "Y", "Y", "O", "Si", "O", "Y", "O", "O", "Y", "O", "O", "O", "O", "Y", "O", "O", "Y", "O", "Si", "O", "Y", "Y", "O", "O", "O", "Si", "O", "O", "Si", "O", "O", "O", "Y", "Y", "O", "Si", "O", "Y", "O", "O", "Y", "O", "O", "Ni", "Ni", "Ni", "Ni", "Ni", "Ni", "Ni", "Ni", "Ni", "Ni", "Ni", "Ni", "Ni", "Ni", "Ni", "Ni", "Ni", "Ni", "Ni", "Ni", "Ni", "Ni", "Ni", "Ni", "Ni", "Ni", "Ni", "Ni", "Ni", "Ni", "Ni", "Ni", "Ni", "Ni", "Ni", "Ni", "Ni", "Ni", "Ni", "Ni", "Ni", "Ni", "Ni", "Ni", "Ni", "Ni", "Ni", "Ni", "Ni", "Ni", "Ni", "Ni"], "positions_angstrom": [[-7.999, 5.93, 5.5], [-3.49, 0.671, 5.676], [-0.515, 5.414, 5.823], [-5.55, 6.91, 6.27], [-6.074, 1.439, 6.547], [-7.879, 0.114, 6.346], [-2.186, 4.026, 6.318], [-4.835, 0.364, 6.511], [-0.557, 7.296, 6.732], [-6.557, 5.156, 7.059], [-1.949, 1.122, 7.151], [-9.173, 1.95, 7.126], [-9.205, 4.611, 7.642], [-4.619, 4.204, 7.642], [-2.986, 4.218, 7.715], [-4.214, 0.438, 8.06], [-7.638, 6.921, 8.176], [-8.74, 3.122, 8.179], [-7.147, 3.366, 8.405], [-2.71, 2.829, 8.592], [-2.463, 5.534, 8.537], [-0.366, 6.321, 9.042], [-5.153, 2.339, 9.008], [-1.608, 0.215, 9.237], [-7.025, 7.272, 9.664], [-9.395, 2.911, 9.652], [-3.55, 7.168, 9.814], [-5.685, 6.387, 9.869], [-6.86, 0.904, 9.85], [-1.734, 2.018, 10.497], [-8.217, 6.623, 10.564], [-3.86, 1.212, 10.728], [-5.628, 3.357, 10.985], [-1.211, 5.742, 11.136], [-7.752, 2.507, 11.136], [-2.708, 3.594, 11.835], [-3.722, 6.089, 11.887], [-5.845, 5.302, 11.942], [-0.117, 1.563, 12.004], [-2.406, 5.148, 12.077], [-7.821, 4.264, 12.48], [-4.383, 2.182, 12.61], [-9.06, 6.052, 12.667], [-6.956, 6.935, 13.212], [-6.721, 1.709, 12.978], [-2.37, 1.288, 13.427], [-0.743, 1.364, 13.485], [-1.86, 5.424, 13.602], [-5.21, 4.093, 13.871], [-6.471, 0.357, 13.905], [-4.85, 0.372, 13.999], [-0.289, 7.79, 13.98], [-0.182, 2.513, 14.488], [-7.545, 3.279, 14.588], [-2.842, 7.309, 14.625], [-8.764, 5.129, 14.876], [-4.695, 4.392, 15.42], [-7.293, 0.75, 15.244], [-1.254, 4.244, 15.5], [-3.406, 3.446, 15.748], [-4.313, 5.942, 15.697], [-8.737, 7.106, 15.801], [-6.057, 3.975, 16.272], [-1.422, 6.446, 16.079], [-4.278, 6.346, 17.65], [-3.341, 2.959, 17.648], [-2.74, 0.707, 17.88], [-1.906, 6.367, 17.854], [-6.462, 5.359, 17.872], [-5.742, 2.931, 17.895], [-5.03, 0.649, 17.956], [-8.684, 4.699, 18.037], [-7.976, 2.256, 18.016], [-7.091, 7.768, 18.08], [-1.322, 4.021, 18.164], [-10.194, 1.687, 18.0], [-9.329, 7.2, 18.255], [-3.468, 7.401, 19.672], [-2.811, 5.028, 19.656], [-2.083, 2.515, 19.731], [-1.382, 0.135, 19.761], [-5.645, 6.821, 19.668], [-4.958, 4.436, 19.619], [-4.269, 2.023, 19.677], [-7.848, 6.198, 19.743], [-7.161, 3.806, 19.703], [-6.462, 1.41, 19.716], [-10.111, 5.604, 19.78], [-9.375, 3.16, 19.76], [-8.673, 0.787, 19.771], [-4.222, 5.93, 21.476], [-3.514, 3.487, 21.476], [-2.807, 1.044, 21.476], [-2.014, 6.541, 21.476], [-6.429, 5.32, 21.476], [-5.722, 2.876, 21.476], [-5.014, 0.433, 21.476], [-8.637, 4.709, 21.476], [-7.929, 2.266, 21.476], [-7.137, 7.763, 21.476], [-1.307, 4.098, 21.476], [-10.137, 1.655, 21.476], [-9.344, 7.152, 21.476], [-3.472, 7.457, 23.209], [-2.764, 5.014, 23.209], [-2.057, 2.571, 23.209], [-1.349, 0.128, 23.209], [-5.679, 6.847, 23.209], [-4.972, 4.403, 23.209], [-4.264, 1.96, 23.209], [-7.887, 6.236, 23.209], [-7.179, 3.793, 23.209], [-6.472, 1.349, 23.209], [-10.094, 5.625, 23.209], [-9.387, 3.182, 23.209], [-8.679, 0.739, 23.209]]}, "structure_relaxed_by_DFT": {"cell_angstrom": [[0.085, 7.94, 0.0], [-9.538, 0.0, 0.0], [0.0, 0.0, 28.709]], "elements": ["O", "O", "Y", "O", "O", "Y", "O", "Si", "O", "Y", "Y", "O", "O", "O", "Si", "O", "O", "Si", "O", "O", "O", "Y", "Y", "O", "Si", "O", "Y", "O", "O", "Y", "O", "O", "O", "O", "Y", "O", "O", "Y", "O", "Si", "O", "Y", "Y", "O", "O", "O", "Si", "O", "O", "Si", "O", "O", "O", "Y", "Y", "O", "Si", "O", "Y", "O", "O", "Y", "O", "O", "Ni", "Ni", "Ni", "Ni", "Ni", "Ni", "Ni", "Ni", "Ni", "Ni", "Ni", "Ni", "Ni", "Ni", "Ni", "Ni", "Ni", "Ni", "Ni", "Ni", "Ni", "Ni", "Ni", "Ni", "Ni", "Ni", "Ni", "Ni", "Ni", "Ni", "Ni", "Ni", "Ni", "Ni", "Ni", "Ni", "Ni", "Ni", "Ni", "Ni", "Ni", "Ni", "Ni", "Ni", "Ni", "Ni", "Ni", "Ni", "Ni", "Ni", "Ni", "Ni"], "positions_angstrom": [[-7.999, 5.93, 5.5], [-3.49, 0.671, 5.676], [-0.515, 5.414, 5.823], [-5.55, 6.91, 6.27], [-6.074, 1.439, 6.547], [-7.879, 0.114, 6.346], [-2.186, 4.026, 6.318], [-4.835, 0.364, 6.511], [-0.557, 7.296, 6.732], [-6.557, 5.156, 7.059], [-1.949, 1.122, 7.151], [-9.173, 1.95, 7.126], [-9.205, 4.611, 7.642], [-4.619, 4.204, 7.642], [-2.986, 4.218, 7.715], [-4.214, 0.438, 8.06], [-7.638, 6.921, 8.176], [-8.74, 3.122, 8.179], [-7.147, 3.366, 8.405], [-2.71, 2.829, 8.592], [-2.463, 5.534, 8.537], [-0.366, 6.321, 9.042], [-5.153, 2.339, 9.008], [-1.608, 0.215, 9.237], [-7.025, 7.272, 9.664], [-9.395, 2.911, 9.652], [-3.55, 7.168, 9.814], [-5.685, 6.387, 9.869], [-6.86, 0.904, 9.85], [-1.734, 2.018, 10.497], [-8.217, 6.623, 10.564], [-3.86, 1.212, 10.728], [-5.625, 3.363, 10.958], [-1.211, 5.755, 11.108], [-7.744, 2.516, 11.134], [-2.706, 3.604, 11.804], [-3.725, 6.09, 11.863], [-5.854, 5.307, 11.929], [-0.1, 1.558, 11.971], [-2.405, 5.157, 12.053], [-7.823, 4.272, 12.461], [-4.376, 2.197, 12.607], [-9.062, 6.058, 12.656], [-6.958, 6.942, 13.2], [-6.715, 1.721, 12.961], [-2.359, 1.304, 13.368], [-0.732, 1.378, 13.452], [-1.846, 5.436, 13.566], [-5.227, 4.102, 13.813], [-6.47, 0.368, 13.888], [-4.845, 0.378, 13.966], [-0.29, 7.804, 13.958], [-0.173, 2.538, 14.438], [-7.542, 3.291, 14.574], [-2.819, 7.335, 14.597], [-8.756, 5.141, 14.843], [-4.685, 4.408, 15.345], [-7.301, 0.763, 15.223], [-1.266, 4.263, 15.456], [-3.404, 3.45, 15.637], [-4.276, 5.951, 15.604], [-8.726, 7.109, 15.764], [-6.025, 4.014, 16.233], [-1.407, 6.439, 16.026], [-4.277, 6.445, 17.569], [-3.292, 2.866, 17.541], [-2.727, 0.671, 17.957], [-1.893, 6.32, 17.845], [-6.427, 5.351, 17.866], [-5.702, 2.947, 17.892], [-5.026, 0.682, 17.983], [-8.679, 4.702, 18.064], [-7.939, 2.233, 18.042], [-7.083, 7.743, 18.092], [-1.321, 3.99, 18.17], [-10.162, 1.644, 18.02], [-9.325, 7.168, 18.258], [-3.443, 7.348, 19.706], [-2.789, 4.986, 19.689], [-2.065, 2.484, 19.73], [-1.352, 0.108, 19.787], [-5.629, 6.81, 19.679], [-4.946, 4.442, 19.652], [-4.254, 2.033, 19.702], [-7.832, 6.173, 19.748], [-7.15, 3.79, 19.698], [-6.45, 1.403, 19.725], [-10.099, 5.583, 19.787], [-9.363, 3.142, 19.763], [-8.656, 0.757, 19.782], [-4.206, 5.912, 21.512], [-3.498, 3.469, 21.512], [-2.791, 1.026, 21.512], [-1.998, 6.523, 21.512], [-6.414, 5.302, 21.512], [-5.706, 2.858, 21.512], [-4.998, 0.415, 21.512], [-8.621, 4.691, 21.512], [-7.914, 2.248, 21.512], [-7.121, 7.745, 21.512], [-1.291, 4.08, 21.512], [-10.121, 1.637, 21.512], [-9.328, 7.134, 21.512], [-3.456, 7.44, 23.246], [-2.748, 4.996, 23.246], [-2.041, 2.553, 23.246], [-1.333, 0.11, 23.246], [-5.664, 6.829, 23.246], [-4.956, 4.386, 23.246], [-4.248, 1.942, 23.246], [-7.871, 6.218, 23.246], [-7.163, 3.775, 23.246], [-6.456, 1.332, 23.246], [-10.078, 5.607, 23.246], [-9.371, 3.164, 23.246], [-8.663, 0.721, 23.246]]}, "run_times": ["search of a film's placings with PET-MAD (116 atoms): 217 s on 16 vCPUs (AMD EPYC).", "r²SCAN+rVV10 relaxation of a slab (116 atoms): 424 s on 60 vCPUs (AMD EPYC).", "r²SCAN+rVV10 relaxation of a slab, 4 runs (52 to 64 atoms): 79 to 1,723 s each on 16 vCPUs (AMD EPYC).", "r²SCAN+rVV10 levels of a slab (116 atoms): 83 s on 60 vCPUs (AMD EPYC)."]}